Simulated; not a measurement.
{"formula": "BaCu(SeO3)2", "space_group": "C2/c", "property": "lattice thermal conductivity", "of": {"temperature_K": 300}, "method": {"name": "the phonons' Boltzmann equation with three-phonon, four-phonon and isotope scattering but none by spins, and wave-like tunnelling between branches, on forces from r²SCAN", "program": "The DFT code, phono3py 4.13 and FourPhonon 1.3, with our own scripts for the force constants", "known_error": "In our test of r²SCAN near 300 K on 44 crystals that are bonded in three dimensions, it lay typically 13% above single crystals' measured values and 50% above polycrystals', and one in ten was off by a factor of 2. None of those was a metal or a magnet, or held hydrogen."}, "notes": ["The conductivity is a mean over directions, for the perfect lattice as it is at 0 K, whether or not that survives to this temperature.", "The force constants were fitted to the forces in 36 randomly displaced supercells, with Born charges found by perturbation theory with PBEsol+U, on the crystal as relaxed in that, with a U of 7 eV on Cu.", "The strongest bonds set the cubic forces' share, which says little of a loosely held atom.", "The carriers' medians are weighted by the heat that each mode carries, and that of the free path needn't be the product of the other two. These medians follow whichever modes still carry the heat, so more scattering can raise them.", "The carriers' speed along a direction is only its part that way, and the figures that name no direction are of the mean.", "Branches are counted from the lowest at each wavevector.", "The phonons' mesh has 378 wavevectors, and a listed mode's share of the heat is that of all its equivalent wavevectors together. The modes nearest Γ also stand for the longer waves that the mesh misses, so their shares, and those of the lowest frequencies, depend on the mesh. The four-phonon rates are sampled at random, so the lifetime and share of a mode that is scattered mostly that way can be far off.", "Tunnelling between branches is in the conductivity, and is left out of the shares of the heat and of the medians.", "The grains' walls are taken to scatter every phonon. The values by axis within one grain have the bulk crystal's tunnelling.", "An element's sites are numbered in the order in which the structure lists them.", "The heat capacity and the diffusivity too are the vibrations' alone.", "Wavevectors q are in the reciprocal axes of the conventional cell.", "The remaining notes are on the crystal's structure and ground state.", "r²SCAN can choose the wrong magnetic order, or give one to a crystal that really has none."], "caution": "The crystal's structure or ground state is in some doubt; see the notes after the results.", "values": {"conductivity_W_per_m_K": 1.6, "conductivity_by_axis_W_per_m_K": {"a": 1.1, "b": 2.0, "c": 1.6}, "principal_conductivities_W_per_m_K": [0.86, 1.9, 2.0], "isotopically_pure_conductivity_W_per_m_K": 1.6, "conductivity_in_100_nm_grains_W_per_m_K": 1.4, "conductivity_by_axis_within_one_100_nm_grain_W_per_m_K": {"a": 0.91, "b": 1.9, "c": 1.3}, "frequency_below_which_heat_is_carried_in_100_nm_grains_cm-1": {"50%": 54, "90%": 254}, "percent_of_heat_by_the_lowest_three_branches_in_100_nm_grains": 38, "lattice_thermal_diffusivity_mm2_per_s": 0.81, "isochoric_heat_capacity_MJ_per_m3_K": 1.94, "heat_carriers": {"median_free_path_nm": 7.4, "median_speed_km_per_s": 1.8, "median_lifetime_ps": 4.0, "percent_of_heat_capacity_that_carries_half_the_heat": 2.0}, "heat_carriers_along_the_best_direction": {"median_speed_km_per_s": 1.6, "median_lifetime_ps": 1.4, "percent_of_heat_capacity_that_carries_half_the_heat": 3.7}, "heat_carriers_along_the_worst_direction": {"median_speed_km_per_s": 1.2, "median_lifetime_ps": 6.1, "percent_of_heat_capacity_that_carries_half_the_heat": 0.67}, "frequency_below_which_heat_is_carried_cm-1": {"50%": 46, "90%": 234}, "percent_of_heat_by_frequency_cm-1": {"0 to 50": 54, "50 to 100": 21, "100 to 150": 5, "150 to 200": 9, "200 to 250": 3, "250 to 300": 3, "300 to 350": 1, "350 to 400": 1, "over 400": 5}, "percent_of_heat_by_branch": {"1": 17, "2": 16, "3": 12, "4": 10, "5": 6, "6": 4, "7 to 60": 35}, "modes_that_carry_the_most_heat": [{"branch": 3, "at": "q = (1/7, 0, 0)", "equivalent_wavevectors": 2, "frequency_cm-1": 20, "speed_km_per_s": 3.7, "lifetime_ps": 33, "percent_of_heat": 3.4}, {"branch": 1, "at": "q = (1/7, 0, 0)", "equivalent_wavevectors": 2, "frequency_cm-1": 9, "speed_km_per_s": 2.0, "lifetime_ps": 80, "percent_of_heat": 2.4}, {"branch": 2, "at": "q = (1/7, 0, 0)", "equivalent_wavevectors": 2, "frequency_cm-1": 10, "speed_km_per_s": 1.8, "lifetime_ps": 80, "percent_of_heat": 1.9}, {"branch": 4, "at": "q = (0, 0, 1/3)", "equivalent_wavevectors": 2, "frequency_cm-1": 33, "speed_km_per_s": 3.6, "lifetime_ps": 12, "percent_of_heat": 1.7}, {"branch": 4, "at": "q = (1/7, 0, 1/3)", "equivalent_wavevectors": 2, "frequency_cm-1": 32, "speed_km_per_s": 3.6, "lifetime_ps": 14, "percent_of_heat": 1.6}, {"branch": 2, "at": "q = (0, 0, 1/3)", "equivalent_wavevectors": 2, "frequency_cm-1": 19, "speed_km_per_s": 2.7, "lifetime_ps": 19, "percent_of_heat": 1.4}, {"branch": 1, "at": "q = (0, 0, 1/3)", "equivalent_wavevectors": 2, "frequency_cm-1": 12, "speed_km_per_s": 1.8, "lifetime_ps": 41, "percent_of_heat": 1.4}, {"branch": 3, "at": "q = (1/7, 1/9, 0)", "equivalent_wavevectors": 4, "frequency_cm-1": 34, "speed_km_per_s": 3.5, "lifetime_ps": 6.2, "percent_of_heat": 1.2}], "heat_capacity_weighted_anharmonic_linewidth_percent_of_frequency": 3.6, "cubic_forces_at_classical_thermal_displacements_percent_of_harmonic": 17, "four_phonon_percent_of_heat_carrying_phonons_scattering": 24, "tunnelling_percent_of_conductivity": 18}, "structure": {"cell": {"a": 8.15, "b": 5.156, "c": 15.831, "beta": 90.69}, "sites": [["Ba", "4e", 0, 0.0232, 0.25], ["Cu", "4a", 0, 0, 0], ["Se", "8f", 0.1397, 0.4941, 0.4099], ["O", "8f", 0.0253, 0.2875, 0.0794], ["O", "8f", 0.0414, 0.2118, 0.9034], ["O", "8f", 0.1827, 0.4538, 0.3073]], "relaxed_in": "r²SCAN", "starting_structure": "a measured one from the Crystallography Open Database"}, "ground_state": {"method": "r²SCAN", "program": "dft", "energy_above_hull_meV_per_atom": 0, "magnetic_order": "antiferromagnetic"}, "notes_on_the_results": {"notes": ["The direction of the lowest principal value lies 32° from the normal to b and c.", "The forces are those of the antiferromagnetic state that was calculated, at 0 K. Its spins then have less symmetry than the crystal, so the fit averages the force constants over their domains, and misses the harmonic forces by 0.5%. Heat that the spins carry is left out, and so is their scattering of phonons. That scattering would lower the lattice's part, above all where the spins are disordered. In our test at 300 K, MnF₂, MnO and MnTe, and NiO and Fe₂O₃ with a U, came out at 0.7 to 1.4 times their measured conductivities, but Cr₂O₃ at 3.4 times.", "The conductivity would be 29% higher without four-phonon scattering, and unchanged in the relaxation-time approximation.", "Our own correction for the longest sound waves, which phono3py's mesh samples poorly, gives 9% of the conductivity.", "Tunnelling isn't calculated again for the mean values without four-phonon scattering, with one isotope of each element and in grains, but is held at 0.28 W/(m K).", "By the fitted force constants, the lowest optical mode at Γ is 31 cm⁻¹, moving the atoms mostly along a, with 49% of its kinetic energy on Ba, 27% on Se and 23% on O (11% on O3); and the lowest mode of the waves that double the cell, at q = (0, 0, 1/2), is 18 cm⁻¹, moving the atoms mostly along a, with 34% of its kinetic energy on Ba, 33% on Se, 22% on O and 11% on Cu. Under 40 cm⁻¹ the fit can be off by tens of cm⁻¹, and can hide a weak instability.", "A separate calculation of its harmonic spectrum, by frozen waves, found no imaginary mode at its own wavevectors.", "The remaining notes are on the crystal's structure and ground state.", "Without a U, the gap in r²SCAN of a compound with moments on an open d shell can be several times too narrow."]}, "run_times": {"this_property": ["Drawing of randomly displaced supercells: 3 s on 4 vCPUs (AMD EPYC).", "r²SCAN single point, 40 runs (spin-polarised): from 44 s (160 atoms, 2 k-points) to 4.5 min (200 atoms, 2×2×2 k-mesh) on 16 vCPUs (AMD EPYC), summing to 56 min.", "PBEsol+U single point, 3 runs (40 atoms, spin-polarised): from 13 s (16 k-points) to 50 s (64 k-points) on 16 vCPUs (AMD EPYC), summing to 81 s.", "PBEsol+U search for the lowest filling of the orbitals (40 atoms, 6 k-points, spin-polarised, light settings): 46 s on 4 vCPUs (AMD EPYC).", "PBEsol+U relaxation (40 atoms, 16 k-points, spin-polarised, 8 steps): 38 s on 16 vCPUs (AMD EPYC).", "PBEsol+U single point with band energies, 2 runs (40 atoms, 64 k-points, spin-polarised): 74 s (bands at 59 k-points) and 1.9 min (bands at 73 k-points) on 16 vCPUs (AMD EPYC).", "PBEsol+U DFPT permittivity and Born charges with their ground state (40 atoms, 24 k-points, 6×6×6 k-mesh for the field's response in a reduced basis, spin-polarised): 33 min on 32 vCPUs (Intel Xeon).", "phono3py and FourPhonon, phonon Boltzmann transport with three-phonon scattering and randomly sampled four-phonon processes, after a fit of force constants to given forces (20 atoms, 378 three-phonon q-points): 8.3 min on 16 vCPUs (AMD EPYC).", "Together these used 36 vCPU-hours."]}}